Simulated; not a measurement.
{"formula": "SrZn2Bi2", "space_group": "P-3m1", "property": "plasma frequency and Fermi velocity", "method": {"name": "r²SCAN+rVV10", "program": "The DFT code and BoltzTraP2 26.3.1", "known_error": "In our tests on 28 metals, its plasma frequencies missed the measured ones by 13% in the median and were mostly too high, most of all in the magnets Fe and FeSn, at 1.7 and 2.6 times the measured."}, "notes": ["The sums over the Fermi surface are at 300 K, without spin–orbit coupling. The plasma frequency is Drude's, unscreened. All electrons are taken to have one mean free path λ, which isn't calculated. Correlations that make electrons heavier are left out."], "caution": "Some of these results are doubtful; see the notes after them.", "structure": {"cell": {"a": 4.609, "c": 7.793}, "sites": [["Sr", "1a", 0, 0, 0], ["Zn", "2d", "1/3", "2/3", 0.3684], ["Bi", "2d", "1/3", "2/3", 0.7328]], "relaxed_in": "r²SCAN+rVV10", "starting_structure": "a calculated one from the Open Quantum Materials Database"}, "values": {"plasma_frequency_eV": 1.23, "rms_fermi_velocity_1e5_m_per_s": 5.41, "resistivity_times_mean_free_path_1e-16_ohm_m2": 200, "lowest_plasma_frequency_eV": 0.75, "highest_plasma_frequency_eV": 1.41, "resistivity_times_mean_free_path_along_best_axis_1e-16_ohm_m2": 164, "resistivity_times_mean_free_path_along_worst_axis_1e-16_ohm_m2": 353}, "ground_state": {"method": "r²SCAN+rVV10", "program": "dft", "energy_above_hull_meV_per_atom": 57, "magnetic_order": "none"}, "notes_on_the_results": {"notes": ["The plasma frequency is 1.41 eV in the ab plane and 0.75 along c, with a root mean square of 1.23. On their own k-mesh, these sums have 0.057 states per eV and atom at the Fermi level.", "The resistivity times λ is 164 × 10⁻¹⁶ Ω m² in the ab plane and 353 along c, with a harmonic mean of 200.", "A check of the slopes at some points suggests that the interpolation makes the plasma frequency about 3% too low.", "In this method it has few carriers, whose number rests on a slight overlap of the bands, so these figures are only rough."]}, "run_times": {"this_property": ["r²SCAN+rVV10 single point with band energies (5 atoms, 375 k-points, bands at 72 k-points): 18 s on 4 vCPUs (Intel Xeon).", "r²SCAN+rVV10 single point with band energies, 12 runs (5 atoms, 375 k-points): from 5 s (bands at 320 k-points) to 29 s (bands at 3,353 k-points) on 16 vCPUs (AMD EPYC), summing to 2.8 min.", "BoltzTraP2, band interpolation and Boltzmann transport, 5 runs (5 atoms): from 5 s (4 bands, 72 irreducible k-points) to 86 s (5 bands, 3,074 irreducible k-points) on 4 vCPUs (AMD EPYC), summing to 1.9 min.", "BoltzTraP2, band interpolation and Boltzmann transport (5 atoms, 5 bands, 10,060 irreducible k-points): 6.9 min on 32 vCPUs (Intel Xeon).", "Together these used 4.5 vCPU-hours."]}}